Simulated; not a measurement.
{"formula": "Sr3Pd6Sb5", "space_group": "Pmmn", "property": "electric field gradients and quadrupole couplings", "method": {"name": "r²SCAN", "program": "our DFT code", "known_error": "In our tests on 74 crystals, 83 quadrupole couplings of various elements lay typically 10% from the measured ones, and within 25% four times in five, though small ones can be far off."}, "notes": ["The gradients are for atoms at rest. Vzz is the tensor's principal value of largest size. A coupling is the size of eQVzz/h, for the isotope's tabulated quadrupole moment Q (Stone, IAEA, INDC(NDS)-0833, 2021). A site's number counts its element's sites in the structure's order.", "Spin–orbit coupling is left out, which can move the gradients at and beside Sb. In our tests it moved some heavy elements' by next to nothing, and Bi's in Bi₂Se₃ by over half."], "caution": "Some of these results are doubtful; see the notes after them.", "structure": {"origin_choice": 2, "cell": {"a": 4.484, "b": 13.63, "c": 10.59}, "sites": [["Sr", "2a", 0.25, 0.25, 0.2472], ["Sr", "4e", 0.25, 0.5838, 0.252], ["Pd", "2b", 0.25, 0.75, -0.007], ["Pd", "2b", 0.25, 0.75, 0.4964], ["Pd", "4e", 0.25, 0.0843, 1.0016], ["Pd", "4e", 0.25, 0.5632, 0.6077], ["Sb", "2a", 0.25, 0.25, 0.8671], ["Sb", "4e", 0.25, 0.1251, 0.5169], ["Sb", "4e", 0.25, 0.5796, 0.8617]], "relaxed_in": "r²SCAN", "starting_structure": "a calculated one from the Alexandria database"}, "values": {"sites": {"Sr1": {"Vzz_1e21_V_per_m2": -2.88, "asymmetry": 0.4, "isotope": "87Sr", "quadrupole_coupling_size_MHz": 21.2, "highest_NQR_line_MHz": 3.49}, "Sr2": {"Vzz_1e21_V_per_m2": 1.48, "asymmetry": 0.64, "isotope": "87Sr", "quadrupole_coupling_size_MHz": 10.9, "highest_NQR_line_MHz": 1.76}, "Pd1": {"Vzz_1e21_V_per_m2": 2.11, "asymmetry": 0.93, "isotope": "105Pd", "quadrupole_coupling_size_MHz": 33.7, "highest_NQR_line_MHz": 9.02}, "Pd2": {"Vzz_1e21_V_per_m2": -4.99, "asymmetry": 0.73, "isotope": "105Pd", "quadrupole_coupling_size_MHz": 79.7, "highest_NQR_line_MHz": 22.0}, "Pd3": {"Vzz_1e21_V_per_m2": 2.15, "asymmetry": 0.74, "isotope": "105Pd", "quadrupole_coupling_size_MHz": 34.3, "highest_NQR_line_MHz": 9.47}, "Pd4": {"Vzz_1e21_V_per_m2": -3.74, "asymmetry": 0.55, "isotope": "105Pd", "quadrupole_coupling_size_MHz": 59.6, "highest_NQR_line_MHz": 17.0}, "Sb1": {"Vzz_1e21_V_per_m2": 12.1, "asymmetry": 0.13, "Vzz_axis": "along c", "isotope": "121Sb", "quadrupole_coupling_size_MHz": 159, "highest_NQR_line_MHz": 47.5}, "Sb2": {"Vzz_1e21_V_per_m2": 18.0, "asymmetry": 0.66, "Vzz_axis": "at 67° to its shortest bond (to Pd)", "isotope": "121Sb", "quadrupole_coupling_size_MHz": 237, "highest_NQR_line_MHz": 66.2}, "Sb3": {"Vzz_1e21_V_per_m2": 6.79, "asymmetry": 0.16, "Vzz_axis": "towards a neighbouring Pd", "isotope": "121Sb", "quadrupole_coupling_size_MHz": 89.2, "highest_NQR_line_MHz": 26.6}}}, "ground_state": {"method": "r²SCAN", "program": "our DFT code", "energy_above_hull_meV_per_atom": 10, "magnetic_order": "none"}, "notes_on_the_results": {"notes": ["At Sb3, a coarser mesh of k-points changes the gradient by 10%.", "By Löwdin's projections, Sb1's p orbital along the axis of Vzz holds 1.09 electrons, and the two across it 1.22 each on average; Sb2's p orbital along the axis of Vzz holds 1.04 electrons, and the two across it 1.24 each on average; Sb3's p orbital along the axis of Vzz holds 1.12 electrons, and the two across it 1.20 each on average. These counts move charge from anions to cations, so they compare only between sites with like neighbours, and to about 0.03 electron. In our tests an imbalance of under 0.2 electron followed the gradient poorly.", "The gradient at Pd1, Pd2, Pd3 and Pd4 is what is left of large parts that cancel. In our repeats of gradients over 0.3 × 10²¹ V/m² that passed our other checks, our DFT code's and VASP's sizes differed by over a quarter at 3 of 36 sites of Pd and 12 of 55 of Pt.", "At Sr1, Sr2, Pd1, Pd2, Pd3 and Pd4, a coarser mesh of k-points may change the gradient by up to a quarter, or by 0.04 × 10²¹ V/m² where it is small.", "Where the asymmetry is near 1, Vzz's sign and axis say little."]}, "run_times": {"this_property": ["Our DFT code, r²SCAN single point with electric field gradients, 2 runs (28 atoms): 44 s (84 k-points) and 59 s (162 k-points) on 16 vCPUs (Intel Xeon).", "Our DFT code, r²SCAN single point (28 atoms, 144 k-points): 88 s on 16 vCPUs (Intel Xeon).", "Together these used 51 vCPU-minutes."]}}